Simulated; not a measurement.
{"formula": "ZnGeAs2", "space_group": "I-42d", "property": "sound speeds, the Debye temperature, and rough estimates of the thermal conductivity", "method": {"name": "Christoffel's equation for sound, starting from the crystal as relaxed in optB86b-vdW", "program": "VASP 6.6.1", "run_in": "optB86b-vdW", "by_quantity": ["Debye temperature, longitudinal speed of sound, transverse speed of sound: optB86b-vdW, from the elastic constants"], "in_general": "The elastic constants, from strained cells in the ground state's own method, give the speeds and the Debye temperature. Cahill's model gives the conductivity of a glass, and Slack's formula a rough one for the crystal, with no scattering calculated and the anharmonicity guessed from Poisson's ratio. In our test on 51 measured crystals, with r²SCAN's elastic constants, Slack's was typically off by a factor of 2.6, either way. The ground state's own program gives the stresses. Our own scripts fit the elastic constants to them, and apply the published formulas."}, "structure": {"cell": {"a": 5.7, "c": 11.265}, "sites": [["Zn", "4a", 0, 0, 0], ["Ge", "4b", 0, 0, 0.5], ["As", "8d", 0.2493, 0.25, 0.125]], "relaxed_in": "optB86b-vdW", "starting_structure": "a measured one from the Crystallography Open Database"}, "values": {"longitudinal_sound_speed_of_a_polycrystal_in_km/s": 4.67, "shear_sound_speed_of_a_polycrystal_in_km/s": 2.7, "Debye_mean_of_the_sound_speeds_in_km/s": 2.97, "highest_sound_speed_in_any_direction_in_km/s": 4.98, "lowest_sound_speed_in_any_direction_in_km/s": 2.21, "acoustic_impedance_of_a_polycrystal_in_MRayl": 24.4, "Debye_temperature_from_the_elastic_constants_in_K": 312, "least_lattice_thermal_conductivity_at_300_K_by_Cahill's_model_in_W/(m_K)": 0.65, "lattice_thermal_conductivity_at_300_K_by_Slack's_formula_in_W/(m_K)": null}, "notes_on_the_results": {"notes": ["Sound, from the elastic constants by VASP's optB86b-vdW: in a polycrystal 4.67 km/s lengthwise and 2.70 in shear, from a bulk modulus of 63.2 GPa, a shear modulus of 38.0 GPa and a density of 5.22 g/cm³. Its acoustic impedance is 24.4 MRayl.", "The three waves' speeds in km/s are 4.32, 3.09 and 3.06 along a; 4.31, 3.09 and 3.09 along c. Over all directions they range from 2.21 to 4.98.", "Debye temperature: 312 K, from a mean speed of 2.97 km/s, which is over the single crystal's directions and weights the slowest waves most.", "Cahill's model gives 0.65 W/(m K) at 300 K for the conductivity that its lattice would have as a glass, which is roughly the least that it could have.", "In optB86b-vdW it is a metal, whose electrons carry and scatter heat, so Slack's estimate is left out."]}, "run_times": {"this_calculation": ["The learned potential PET-OMat, finite-difference Hessian to precondition DFT's relaxation, 4 runs (8 atoms): 9 to 11 s each on 4 vCPUs (Intel Xeon), summing to 39 s.", "VASP, optB86b-vdW relaxation in a fixed cell for the elastic constants, 4 runs (8 atoms, 12×12×12 k-mesh, 3 steps): 9.4 to 43 min each on 16 vCPUs (AMD EPYC), summing to 1.8 h.", "Together these used 29 vCPU-hours."]}}